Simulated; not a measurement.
{"formula": "Sr4MgRe2O12", "space_group": "R-3m", "property": "electric field gradients and quadrupole couplings", "method": {"name": "r²SCAN", "program": "dft", "known_error": "In our tests on 74 crystals, 83 quadrupole couplings of various elements lay typically 10% from the measured ones, and within 25% four times in five, though small ones can be far off."}, "notes": ["The gradients are for atoms at rest. Vzz is the tensor's principal value of largest size. A coupling is the size of eQVzz/h, for the isotope's tabulated quadrupole moment Q (Stone, IAEA, INDC(NDS)-0833, 2021). A site's number counts its element's sites in the structure's order. The gradients are calculated with harder PAW data than usual, which can change the gradients at elements other than Re by about a tenth.", "Spin–orbit coupling is left out, which can move the gradients at and beside Re. In our tests it moved some heavy elements' by next to nothing, and Bi's in Bi₂Se₃ by over half.", "The remaining notes are on the crystal's structure and ground state.", "The gap in r²SCAN is typically 20 to 30% too narrow, by our tests."], "structure": {"cell": {"a": 5.534, "c": 26.797}, "sites": [["Sr", "6c", 0, 0, 0.1324], ["Sr", "6c", 0, 0, 0.2915], ["Mg", "3a", 0, 0, 0], ["Re", "6c", 0, 0, 0.4206], ["O", "18h", 0.1591, 0.8409, 0.623], ["O", "18h", 0.1622, 0.8378, 0.4563]], "relaxed_in": "r²SCAN", "starting_structure": "a calculated one from the Materials Cloud three-dimensional crystals database, as copied in the data set Massive Atomic Diversity"}, "values": {"sites": {"Sr1": {"Vzz_1e21_V_per_m2": -0.98, "asymmetry": 0.0, "isotope": "87Sr", "quadrupole_coupling_size_MHz": 7.24, "highest_NQR_line_MHz": 1.21}, "Sr2": {"Vzz_1e21_V_per_m2": -0.66, "asymmetry": 0.0, "isotope": "87Sr", "quadrupole_coupling_size_MHz": 4.86, "highest_NQR_line_MHz": 0.81}, "Mg": {"Vzz_1e21_V_per_m2": 0.03, "asymmetry": 0.0, "isotope": "25Mg", "quadrupole_coupling_size_MHz": 0.142, "highest_NQR_line_MHz": 0.043}, "Re": {"Vzz_1e21_V_per_m2": 4.13, "asymmetry": 0.0, "Vzz_axis": "along c", "isotope": "187Re", "quadrupole_coupling_size_MHz": 194, "highest_NQR_line_MHz": 58.2}, "O1": {"Vzz_1e21_V_per_m2": 2.62, "asymmetry": 0.12, "isotope": "17O", "quadrupole_coupling_size_MHz": 1.62, "highest_NQR_line_MHz": 0.485}, "O2": {"Vzz_1e21_V_per_m2": -1.67, "asymmetry": 0.45, "isotope": "17O", "quadrupole_coupling_size_MHz": 1.03, "highest_NQR_line_MHz": 0.299}}}, "ground_state": {"method": "r²SCAN", "program": "dft", "energy_above_hull_meV_per_atom": 0, "magnetic_order": "none"}, "notes_on_the_results": {"notes": ["By Löwdin's projections, Re's d orbitals hold 4.50 electrons, and dxy + dx²−y² − (dxz + dyz)/2 − dz² is 0.00, with z along the axis of Vzz. These counts move charge from anions to cations, so they compare only between sites with like neighbours, and to about 0.03 electron. A positive imbalance makes Vzz more positive, but uneven p orbitals, which aren't counted, often outweigh it."]}, "run_times": {"this_property": ["r²SCAN single point with electric field gradients (19 atoms, 196 k-points, 800 eV cutoff): 30 s on 4 vCPUs (AMD EPYC).", "r²SCAN single point (19 atoms, 196 k-points): 18 s on 4 vCPUs (AMD EPYC).", "Together these used 3.2 vCPU-minutes."]}}